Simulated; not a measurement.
{"step": "BHF* → BF* + H*", "face": "Ir(211)", "about": "Part of a network of reactions for the thermal atomic layer deposition of Ir on itself. The slab was cut from the crystal at rev-vdW-DF2's lattice (a = 3.859 Å), and is 8.5 Å thick, with its lowest 50% of atoms held. It has (111) terraces three atoms wide, between (100) steps. In rev-vdW-DF2's tests of this slab with Cl, CO and an adatom, a finer k-mesh than the energies' moved an energy of adsorption by up to 0.008 eV (0.4%), a wider cell (where the site was the same) by 0.009 eV (0.5%), and more held layers by 0.02 eV (1.2%), where the percentages are of those energies' mean size.", "method": "Plane-wave PAW DFT in our DFT code. rev-vdW-DF2 made the structures and vibrations, from starts that learned potentials proposed, and r²SCAN+rVV10, optB88-vdW and RPBE are single points on those structures. optB88-vdW is close kin to rev-vdW-DF2, so their agreement shows little, and RPBE has no dispersion, so it binds large fragments too weakly. A star marks what is adsorbed. Each fragment is alone in its cell on a clean face, where a film that grows is crowded and rough. Energies are electronic, with no zero-point energy unless they say so. The slab is Ir72, with its lowest 36 atoms held, in a cell of 1.09 nm² by 25 Å, with a dipole correction. Its k-mesh is 2×2 shifted for structures and 3×3 shifted for energies, which are extrapolated from a Gaussian smearing of 0.2 eV. Each energy had a search for lower electronic states. rev-vdW-DF2's also tested for a magnet, and the other methods have spin only where it found one. Wavenumbers are with the slab held still, so by the reduced mass the stretch of a bond to one of its atoms is too low, by up to about half where that atom is much the lighter. Reactants and products are each at their lowest found, and apart, from runs that aren't among those timed here. Atoms count as bonded within 1.22 times the sum of their covalent radii plus 0.1 Å, and hollows of different stacking aren't told apart.", "search": "The learned potential PET-MAD began 18 scans and 40 guesses with the bonds half made, and refined the lowest, which it also tried at 24 other places. Another learned potential climbed from 32 copies of the lowest tops. DFT tried 2 of the lowest paths, and a lower one may exist. Moves between sites and conformers are taken to be faster than the step. One calculator jumped between all these structures, which is the likely cause of any warning on its trajectory's energy.", "known_errors": ["Against 15 barriers of small molecules on Ru, Rh, Ir and NiAl, derived from measurements (three are those of functionals that match molecular beams, one of them RPBE), the mean absolute error was 0.41 eV (46% of the mean size) in rev-vdW-DF2, 0.50 (55%) in r²SCAN+rVV10, 0.35 (39%) in optB88-vdW and 0.16 (18%) in RPBE. On average rev-vdW-DF2 put the 7 from the gas 0.56 eV (77%) too low, the 5 splittings on the surface 0.29 eV (31%) too low and the 3 recombinations 0.28 eV (22%) too high. In rev-vdW-DF2, 29 differences between them of over 0.2 eV (0.87 on average) were 58% off, and 86% had the right sign. So rev-vdW-DF2 missed our pass mark (0.2 eV and 25%, with differences under 50% off and 85% right in sign). RPBE met it. Trends between faces are barely tested. No measured case had a halogen, a precursor or a large ligand, or was on Mo or a silicide.", "A random 162 steps were searched again on PET-MAD alone, about three times as hard and from another seed. In rev-vdW-DF2 its top was over 0.1 eV lower (about 14% of a typical barrier) in 24, and that much higher in 11. Only 10 of the lower ones were converged saddles that lead to the products, and those were at most 0.5 eV lower.", "As a test of the program alone, VASP made r²SCAN+rVV10 single points on the same structures for 1099 steps of smaller fragments without spin. Its barriers differed from our DFT code's by a mean 0.004 eV (0.6% of their mean size), and by at most 0.03."], "outcome": "The top is a saddle that was converged on DFT's forces, with a negative curvature along its mode. DFT relaxations from its two sides gave the structures before and after it. Those could stop at 0.05 eV/Å, so either may be a shelf and no true minimum. The saddle's mode hardly changes the reacting B–H distance, so it's mainly another motion, such as a turn, a slide or an approach to the slab.", "top_above_the_reactants_eV": {"rev-vdW-DF2": 0.03, "r²SCAN+rVV10": 0.04, "optB88-vdW": 0.03, "RPBE": 0.02, "range": "0.02 eV, of values near zero (0.01 eV without RPBE)"}, "reaction_energy_eV": {"rev-vdW-DF2": -1.58, "r²SCAN+rVV10": -1.85, "optB88-vdW": -1.4, "RPBE": -1.43, "range": "0.45 eV, 29% of their mean size (0.45 eV without RPBE)", "signs": "agree"}, "rates": {"about": "By transition-state theory, at kT/h over the highest in free energy of the top and the two sides, with no tunnelling, diffusion or count of equivalent paths. Where two fragments meet, a constant is per site, and is to be multiplied by both coverages. The adsorbate's atoms vibrate harmonically on a rigid slab, with imaginary modes and those under 50 cm⁻¹ raised to that, which understates the entropy of what is loosely bound.", "°C": [200, 300, 400], "forward": {"rev-vdW-DF2_zero_point_change_to_the_top_eV": -0.02, "rev-vdW-DF2_prefactor_over_the_top_at_300_°C_per_s": "4.0e+12", "log10_rate_constant_per_s": {"rev-vdW-DF2": [12.5, 12.5, 12.6], "r²SCAN+rVV10": [12.4, 12.5, 12.5], "optB88-vdW": [12.5, 12.5, 12.6], "RPBE": [12.6, 12.6, 12.6], "range": [0.2, 0.1, 0.1], "range_without_RPBE": [0.1, 0.0, 0.1]}}, "backward": {"rev-vdW-DF2_zero_point_change_to_the_top_eV": 0.03, "rev-vdW-DF2_prefactor_over_the_top_at_300_°C_per_s": "3.5e+13", "log10_rate_constant_per_s": {"rev-vdW-DF2": [-3.9, -0.8, 1.4], "r²SCAN+rVV10": [-6.9, -3.3, -0.7], "optB88-vdW": [-2.0, 0.7, 2.7], "RPBE": [-2.2, 0.6, 2.6], "range": [4.9, 4.0, 3.4], "range_without_RPBE": [4.9, 4.0, 3.4]}}}, "in_rev-vdW-DF2": {"apart": {"BHF*": "B to 2 Ir", "BF*": "B to 4 Ir", "H*": "H to 2 Ir"}, "along_the_path": {"before": {"eV_against_the_top_on_the_structures_mesh": -0.02, "parting_B1–H2_Å": 1.21, "bonded": "B to 2 Ir"}, "top": {"eV_against_the_top_on_the_structures_mesh": 0.0, "parting_B1–H2_Å": 1.23, "bonded": "B to 2 Ir"}, "after": {"eV_against_the_top_on_the_structures_mesh": -1.29, "parting_B1–H2_Å": 3.09, "bonded": "B to 3 Ir; H to 2 Ir"}}, "at_the_top": {"bonds_to_the_slab_Å": {"B1–Ir(s)": [2.12, 2.3]}, "own_bonds_Å": {"B1–H2": 1.23, "B1–F3": 1.34}, "bader_charge_e": 0.08, "bader_charges_e": {"B1": 1.4, "H2": -0.51, "F3": -0.81}, "work_function_eV": {"clean": 5.53, "with_it": 5.84}, "d_band_centre_of_the_bonded_atoms_when_clean_eV": -1.9, "largest_move_of_a_slab_atom_Å": 0.05, "wavenumbers_cm-1": "216i 49 96 205 311 492 938 1153 2350", "structure_Å": "B1 0.00 0.00 1.69; H2 0.37 1.17 1.78; F3 -0.33 -0.65 2.82; Ir(s) -1.54 0.49 0.05; Ir(s) 0.54 -1.22 0.04"}}, "run_times": ["a search for a fragment's poses with the learned potential PET-MAD (75 atoms): 345 s on 16 vCPUs (Intel Xeon).", "a search for a step's saddles with the learned potential PET-MAD (75 atoms): 1,208 s on 16 vCPUs (AMD EPYC).", "rev-vdW-DF2 search for a saddle and its ends in our DFT code, with the learned potential PET-MAD choosing the steps, 2 runs (75 atoms): 93 to 983 s each on 16 vCPUs (AMD EPYC).", "rev-vdW-DF2 relaxation of a slab in our DFT code (72 atoms): 37 s on 16 vCPUs (AMD EPYC).", "rev-vdW-DF2 single point on a slab in our DFT code, with a search for lower electronic states, 3 runs (72 to 75 atoms): 23 to 608 s each on 16 vCPUs (AMD EPYC, Intel Xeon).", "r²SCAN+rVV10 single point on a slab in our DFT code, with a search for lower electronic states, 2 runs (72 to 75 atoms): 120 to 227 s each on 16 vCPUs (AMD EPYC).", "optB88-vdW single point on a slab in our DFT code, with a search for lower electronic states, 2 runs (72 to 75 atoms): 48 to 79 s each on 16 vCPUs (AMD EPYC).", "RPBE single point on a slab in our DFT code, with a search for lower electronic states, 2 runs (72 to 75 atoms): 37 to 61 s each on 16 vCPUs (AMD EPYC, Intel Xeon).", "searches for saddles and their ends with a learned potential, and not DFT (75 atoms): 28 s on one shared H100.", "rev-vdW-DF2 force constants of an adsorbate by finite differences in our DFT code (75 atoms): 370 s on 16 vCPUs (AMD EPYC)."]}